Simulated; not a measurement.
{"material": "amorphous SiO₂/largely crystalline HfO₂ with an oxide layer of 75% Ag and 25% Be", "family": "dipole layers between amorphous silica and largely crystalline hafnia", "design": {"dopant": "Be", "codopant": "Ag", "share": 75}, "added_cations_1e14_per_cm2": {"Ag": 5.44, "Be": 1.81}, "method": "Learned potentials made this structure. NEP89 quenched the two films, and PET-MAD relaxed them, and then, with every mass set to 25 u, melted the middle of the stack at 5000 K, held it at 3200 K for 4.5 ps, cooled it to 1400 K in 9 ps and then to 100 K, and relaxed it. r²SCAN at 500 eV (PAW, Γ point, dipole correction) then relaxed it for up to 12 steps, towards 0.12 eV/Å. Atoms tagged 0 stayed where the potentials put them, and those tagged 2 moved as one body. The undoped stacks' and crystalline oxides' values were calculated beforehand in the DFT code, with the same PAW files. A threshold shift is the vacuum step of a blank, which is the same stack with a layer of HfO₂, less this stack's.", "check_against_measurements": "This method missed its check: for six elements, differences between mean shifts were 0.32 V off, where 0.25 was allowed and predicting no change gives 0.44. That supports a large change's direction, and not its size. The other quantities are unchecked. No measured shift was compared for Ag. No measured shift was compared for Be.", "limits": "There is no silicon channel, gate metal or fixed charge, and the layer was put at the interface by hand. The potentials have no explicit long-range electrostatics. PET-MAD's energies favour large dipoles more than r²SCAN's do, so it probably exaggerates differences between layers. The slab's free faces can set its gap. The melt's height is fixed by an assumed volume for each oxide, which the added thickness mostly repeats.", "note": "This is one small glass. Its step scatters from glass to glass by 0.6 to 1.2 V, depending on the layer, so only the mean of many is a prediction. A state's shares are as the DFT code divides it among the atoms, and another division would give other shares.", "zero_of_the_shifts": "The blank only adds HfO₂ to HfO₂, which should shift nothing, yet its vacuum step lies 0.26 ± 0.05 V from that of the stack with no layer, for an unknown cause. So the zero of these shifts is unsure by about that much, and those from the blank were mostly more negative than the measured ones.", "threshold_shift_of_all_cells_V": {"mean": -0.872, "standard_error": 0.078, "cells": 122, "mean_from_the_stack_with_no_layer": -0.612}, "r2SCAN": {"vacuum_step_hafnia_less_silica_eV": -1.872, "slab_gap_eV": 1.793, "highest_filled_state_shares": {"O": 0.5, "Si": 0.03, "Hf": 0.0, "Ag": 0.47, "Be": 0.0}, "lowest_empty_state_shares": {"O": 0.37, "Si": 0.03, "Hf": 0.04, "Ag": 0.54, "Be": 0.01}, "threshold_shift_V": 0.047, "largest_force_left_eV_per_angstrom": 0.086, "dopants": {"Ag": {"effective_coordination_number": 2.36, "oxygen_bond_angstrom": 2.219, "share_of_its_oxygens_on_Si": 0.77, "share_of_its_oxygens_on_Hf": 0.62}, "Be": {"effective_coordination_number": 2.94, "oxygen_bond_angstrom": 1.548, "share_of_its_oxygens_on_Si": 0.4, "share_of_its_oxygens_on_Hf": 0.6}}, "Si_O_Si_bridges": 42, "oxygens_on_one_Si": 12, "O_O_bonds": 0}, "structure_from_the_learned_potentials": {"cell_angstrom": [10.5, 10.5, 28.0], "elements": "O Si O O O O O O Si Si O O O Si O O O Si O O Si O O O Si Si O Si Si Si Si O O O O O O Si Si O Si O Si O O O O O Si Si O O O Si O O O Si O O Si O Si O O Si Si O O O O O Hf O O O Hf O O O O O O O O O Hf O Hf O O O O O O O Hf O O O O O Hf O Hf O O O Hf O Hf Hf Hf O O O Hf O Hf Hf O O O Hf Hf O Hf O Hf O O Hf O O O Hf O Hf Hf Hf O Hf O O Ag Ag Ag O Ag O O Be Ag Be O O Ag", "tags": "1100001100011111010100011011000110001000100101011100010010010101011010002121112222112222121221221112211112122222121211112112212221221111121221111111111111111", "positions_angstrom": [[10.4, 4.51, 12.225], [2.241, 2.025, 9.611], [7.84, 9.416, 5.736], [8.157, 5.403, 7.525], [1.144, 0.239, 5.983], [3.814, 4.537, 5.723], [7.864, 7.794, 11.913], [7.426, 0.76, 9.572], [5.002, 1.686, 6.258], [2.759, 5.348, 6.686], [5.724, 2.92, 5.512], [4.1, 1.602, 12.276], [4.949, 0.37, 9.993], [3.855, 0.349, 11.207], [7.309, 5.269, 11.252], [8.94, 2.33, 18.986], [7.448, 3.324, 9.034], [6.915, 6.481, 12.301], [1.737, 1.59, 8.105], [6.152, 1.438, 13.9], [8.158, 5.497, 5.898], [0.932, 2.723, 5.785], [3.029, 6.828, 6.104], [9.502, 4.702, 9.901], [0.567, 5.945, 12.791], [9.995, 9.21, 8.788], [9.918, 8.229, 10.057], [10.198, 3.592, 10.875], [6.322, 9.556, 6.302], [4.019, 7.942, 6.72], [8.679, 4.283, 8.576], [5.313, 5.134, 9.945], [10.299, 7.396, 12.44], [1.177, 5.092, 6.585], [6.14, 9.698, 7.92], [0.122, 8.522, 5.74], [9.96, 4.007, 16.744], [4.744, 5.787, 8.582], [5.435, 4.437, 5.967], [9.903, 0.354, 8.838], [6.548, 4.1, 10.37], [5.652, 0.36, 5.642], [0.051, 3.935, 6.363], [6.205, 2.92, 11.446], [9.838, 3.474, 7.757], [3.549, 2.891, 9.783], [8.956, 8.503, 7.776], [2.396, 0.628, 10.516], [0.48, 2.751, 16.792], [5.966, 0.618, 8.794], [4.578, 7.365, 8.157], [5.369, 8.294, 5.888], [9.338, 4.465, 5.409], [9.322, 8.337, 11.526], [8.583, 6.984, 5.498], [2.973, 9.179, 6.629], [1.033, 2.943, 10.297], [1.333, 9.26, 6.586], [5.412, 1.902, 7.804], [5.01, 3.74, 13.685], [9.041, 8.372, 6.154], [9.072, 10.075, 11.431], [1.845, 1.586, 6.485], [9.242, 2.204, 10.941], [5.596, 4.886, 7.529], [5.372, 2.433, 12.795], [8.927, 0.803, 10.158], [3.397, 1.702, 6.076], [3.67, 3.143, 18.924], [3.217, 5.222, 8.269], [0.969, 8.95, 8.143], [6.674, 5.241, 5.268], [6.451, 7.861, 22.305], [6.711, 3.239, 18.669], [10.407, 6.122, 22.679], [4.992, 6.523, 15.359], [5.672, 0.204, 15.587], [9.368, 9.731, 19.086], [2.349, 9.618, 22.726], [5.154, 9.61, 22.675], [2.668, 4.363, 20.902], [10.448, 4.374, 20.716], [5.547, 9.044, 14.283], [4.78, 3.847, 16.578], [2.35, 6.113, 22.72], [7.924, 0.864, 20.914], [6.45, 0.861, 22.302], [7.596, 9.615, 22.732], [8.46, 4.279, 18.14], [10.454, 0.865, 20.719], [3.678, 5.863, 19.127], [10.4, 2.626, 22.67], [2.674, 0.863, 20.911], [4.09, 9.503, 12.02], [5.204, 7.855, 20.717], [7.926, 7.868, 20.921], [1.272, 6.444, 16.242], [3.67, 0.457, 15.814], [5.313, 1.264, 17.449], [5.197, 4.36, 20.709], [2.344, 2.617, 22.721], [10.295, 1.263, 16.847], [7.081, 1.104, 18.467], [9.964, 7.556, 16.578], [2.995, 9.511, 17.253], [10.456, 7.879, 20.726], [1.072, 2.875, 18.364], [7.92, 4.369, 20.909], [3.788, 6.112, 21.192], [7.591, 2.615, 22.72], [9.038, 6.118, 21.205], [1.2, 4.367, 22.299], [1.979, 4.705, 18.818], [5.203, 0.857, 20.714], [3.888, 9.184, 19.009], [5.153, 6.106, 22.671], [5.64, 8.194, 18.694], [2.393, 0.797, 18.045], [10.116, 7.847, 18.596], [3.465, 2.216, 17.064], [5.149, 2.613, 22.668], [2.467, 7.944, 16.075], [1.777, 2.612, 15.812], [1.206, 7.868, 22.309], [1.2, 0.867, 22.304], [6.24, 6.304, 18.415], [3.789, 9.614, 21.198], [7.596, 6.111, 22.73], [9.034, 2.618, 21.196], [7.39, 4.693, 16.506], [10.406, 9.626, 22.69], [3.784, 2.614, 21.191], [1.055, 6.444, 18.392], [7.225, 5.804, 13.761], [5.463, 7.173, 12.312], [5.941, 4.846, 15.171], [5.15, 8.854, 16.736], [6.446, 4.362, 22.297], [0.408, 0.643, 18.641], [9.042, 9.618, 21.21], [2.674, 7.866, 20.914], [5.228, 4.586, 18.474], [7.469, 0.467, 16.556], [9.007, 6.066, 19.039], [7.547, 0.222, 12.835], [8.605, 6.629, 15.196], [3.55, 6.395, 13.722], [1.103, 9.236, 18.126], [3.002, 4.457, 11.112], [2.327, 4.881, 16.892], [0.594, 5.862, 14.415], [5.201, 8.017, 15.41], [8.948, 9.474, 16.221], [5.033, 8.612, 12.785], [6.783, 9.701, 18.989], [2.077, 6.001, 12.233], [2.53, 3.746, 14.009]]}, "structure_after_r2SCAN": {"cell_angstrom": [10.5, 10.5, 28.0], "elements": "O Si O O O O O O Si Si O O O Si O O O Si O O Si O O O Si Si O Si Si Si Si O O O O O O Si Si O Si O Si O O O O O Si Si O O O Si O O O Si O O Si O Si O O Si Si O O O O O Hf O O O Hf O O O O O O O O O Hf O Hf O O O O O O O Hf O O O O O Hf O Hf O O O Hf O Hf Hf Hf O O O Hf O Hf Hf O O O Hf Hf O Hf O Hf O O Hf O O O Hf O Hf Hf Hf O Hf O O Ag Ag Ag O Ag O O Be Ag Be O O Ag", "tags": "1100001100011111010100011011000110001000100101011100010010010101011010002121112222112222121221221112211112122222121211112112212221221111121221111111111111111", "positions_angstrom": [[10.306, 4.483, 12.212], [2.187, 2.04, 9.609], [7.84, 9.416, 5.736], [8.157, 5.403, 7.525], [1.144, 0.239, 5.983], [3.814, 4.537, 5.723], [7.708, 7.865, 11.586], [7.398, 0.755, 9.562], [5.002, 1.686, 6.258], [2.759, 5.348, 6.686], [5.724, 2.92, 5.512], [4.075, 1.53, 12.215], [4.891, 0.355, 9.945], [3.77, 0.312, 11.13], [7.296, 5.269, 11.125], [8.834, 2.501, 18.602], [7.448, 3.324, 9.034], [6.825, 6.55, 12.05], [1.737, 1.59, 8.105], [6.162, 1.567, 13.749], [8.158, 5.497, 5.898], [0.932, 2.723, 5.785], [3.029, 6.828, 6.104], [9.504, 4.718, 9.884], [0.427, 5.996, 12.606], [9.995, 9.21, 8.788], [9.968, 8.248, 10.06], [10.137, 3.578, 10.86], [6.322, 9.556, 6.302], [4.019, 7.942, 6.72], [8.679, 4.283, 8.576], [5.258, 5.1, 9.935], [10.023, 7.401, 12.456], [1.177, 5.092, 6.585], [6.14, 9.698, 7.92], [0.122, 8.522, 5.74], [9.812, 4.204, 16.363], [4.744, 5.787, 8.582], [5.435, 4.437, 5.967], [9.903, 0.354, 8.838], [6.522, 4.085, 10.292], [5.652, 0.36, 5.642], [0.051, 3.935, 6.363], [6.177, 2.868, 11.3], [9.838, 3.474, 7.757], [3.482, 2.923, 9.803], [8.956, 8.503, 7.776], [2.315, 0.641, 10.478], [0.347, 2.96, 16.386], [5.946, 0.611, 8.785], [4.578, 7.365, 8.157], [5.369, 8.294, 5.888], [9.338, 4.465, 5.409], [9.211, 8.377, 11.442], [8.583, 6.984, 5.498], [2.973, 9.179, 6.629], [0.963, 2.923, 10.282], [1.333, 9.26, 6.586], [5.412, 1.902, 7.804], [4.929, 3.81, 13.409], [9.041, 8.372, 6.154], [9.05, 10.099, 11.407], [1.845, 1.586, 6.485], [9.183, 2.203, 10.928], [5.596, 4.886, 7.529], [5.32, 2.45, 12.627], [8.899, 0.803, 10.133], [3.397, 1.702, 6.076], [3.532, 3.326, 18.554], [3.217, 5.222, 8.269], [0.969, 8.95, 8.143], [6.674, 5.241, 5.268], [6.325, 8.063, 21.906], [6.588, 3.398, 18.323], [10.282, 6.325, 22.28], [4.779, 6.65, 14.976], [5.576, 0.305, 15.324], [9.22, 9.942, 18.68], [2.223, 9.821, 22.327], [5.028, 9.812, 22.276], [2.542, 4.565, 20.503], [10.322, 4.576, 20.316], [5.516, 9.136, 13.969], [4.656, 4.002, 16.24], [2.224, 6.315, 22.321], [7.798, 1.066, 20.515], [6.324, 1.064, 21.903], [7.47, 9.817, 22.332], [8.328, 4.467, 17.763], [10.329, 1.068, 20.319], [3.567, 6.062, 18.741], [10.274, 2.828, 22.27], [2.548, 1.066, 20.512], [3.888, 9.418, 11.866], [5.079, 8.058, 20.318], [7.8, 8.07, 20.522], [1.229, 6.669, 15.93], [3.575, 0.648, 15.458], [5.19, 1.398, 17.134], [5.071, 4.562, 20.31], [2.218, 2.82, 22.322], [10.166, 1.467, 16.423], [6.956, 1.262, 18.158], [9.902, 7.786, 16.187], [2.857, 9.724, 16.902], [10.33, 8.082, 20.327], [0.916, 3.081, 17.968], [7.794, 4.572, 20.51], [3.662, 6.315, 20.793], [7.465, 2.817, 22.321], [8.912, 6.32, 20.806], [1.074, 4.569, 21.899], [1.845, 4.887, 18.444], [5.077, 1.059, 20.315], [3.755, 9.389, 18.638], [5.027, 6.308, 22.272], [5.497, 8.35, 18.314], [2.241, 1.011, 17.668], [9.993, 8.052, 18.205], [3.356, 2.392, 16.682], [5.023, 2.816, 22.268], [2.398, 8.173, 15.685], [1.667, 2.815, 15.439], [1.08, 8.07, 21.91], [1.075, 1.069, 21.904], [6.14, 6.466, 18.069], [3.664, 9.816, 20.798], [7.47, 6.314, 22.33], [8.908, 2.821, 20.796], [7.234, 4.867, 16.171], [10.28, 9.828, 22.29], [3.658, 2.816, 20.792], [0.943, 6.647, 18.045], [7.146, 5.974, 13.543], [5.353, 7.189, 12.027], [5.784, 5.001, 14.838], [4.998, 8.982, 16.385], [6.32, 4.565, 21.898], [0.25, 0.864, 18.233], [8.916, 9.821, 20.81], [2.549, 8.068, 20.514], [5.114, 4.757, 18.114], [7.372, 0.623, 16.257], [8.892, 6.273, 18.636], [7.745, 0.325, 12.996], [8.479, 6.891, 14.914], [3.392, 6.45, 13.241], [0.97, 9.444, 17.746], [2.847, 4.616, 10.91], [2.239, 5.074, 16.553], [0.632, 5.905, 14.2], [5.04, 8.135, 15.063], [8.861, 9.709, 15.721], [4.968, 8.626, 12.54], [6.641, 9.837, 18.642], [1.795, 6.221, 11.797], [2.405, 3.734, 13.539]]}, "run_times": ["melt and quench of 2 cells with the learned potential PET-MAD, 64 runs (157 atoms): 2,013 to 5,368 s each on 4 vCPUs (AMD EPYC, Intel Xeon).", "r²SCAN relaxation, 124 runs (157 atoms): 107 to 749 s each on 16 vCPUs (AMD EPYC, Intel Xeon).", "HSE06 single point, 4 runs (157 atoms): 592 to 692 s each on 16 vCPUs (AMD EPYC)."]}